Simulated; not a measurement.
{"formula": "Na3(CO3)2", "space_group": "Pnnm", "property": "magnetic ground state among collinear orders", "method": {"name": "r²SCAN", "program": "dft", "known_error": "On oxides and halides that come out as metals without a U in our tests, it told rightly whether a magnet has a net moment or is an antiferromagnet in 25 of 44, and gave moments to 32 of 38 that have no magnetic order. Its competing phases and elements may have used any of our builds. Put on one zero, their energies agreed within 0.13 meV per atom in nine of ten, but about one magnetic run in fifty ended in another state."}, "notes": ["The moments are spins alone, and a site's is that within a sphere whose radius is about 0.4 of its atom's shortest bond.", "A label such as O1 counts that element's sites, in the structure's order.", "r²SCAN can give a metal moments that are too large, or that the real one lacks, and can choose the wrong order."], "caution": "Some of these results are doubtful; see the notes after them.", "values": {"magnetic_order": "ferromagnetic", "kind_of_order_is_decided_in_this_method": false, "net_moment_μB_per_formula_unit": 1.0, "magnetisation_T": 0.087, "site_moments_μB": {"O1": 0.11, "O2": 0.11}, "spin_polarisation_at_fermi_level_percent": -100, "whole_band_gap_of_the_insulating_spin_eV": 6.09, "list_of_orders": [{"order": "parallel spins", "energy_meV_per_magnetic_atom": 0}, {"order": "no moments", "energy_meV_per_magnetic_atom": 29}]}, "structure": {"cell": {"a": 4.833, "b": 6.193, "c": 8.992}, "sites": [["Na", "2a", 0, 0, 0], ["Na", "4f", 0, 0.5, 0.1847], ["C", "4g", 0.47, 0.2549, 0], ["O", "4g", 0.2731, 0.6968, 0], ["O", "8h", 0.16, 0.7277, 0.3774]], "relaxed_in": "r²SCAN", "starting_structure": "a calculated one from the Alexandria database"}, "ground_state": {"method": "r²SCAN", "program": "dft", "energy_above_hull_meV_per_atom": 37}, "notes_on_the_results": {"notes": ["By their coarse meshes of k-points, the list's energies can be several meV off.", "The polarisation is averaged over about 0.1 eV, and is negative since it favours the minority spin.", "The magnetic order is undecided, since a rougher run with opposed spins, which are slight within the atomic spheres, ended near or below parallel spins and wasn't followed up. The values are for the lowest of the other states.", "No state is clearly lower than this one, of those found from nine collinear starts. The list's distances and energies, per O, are from rougher runs with fewer k-points, on the structure relaxed from parallel spins. With the two compared states relaxed and with the full k-points, the best other state lies 29 meV per O higher. One rougher run, whose opposed spins are slight within the atomic spheres, ended 0.3 meV per O above parallel spins, and isn't counted among the other states. So parallel spins may lead by less or not at all.", "The ground state's Fermi level lies about 0.2 eV below a gap of about 5.3 eV, with 2 holes between them for every 22 atoms. It is a half-metal, with its gap in the majority spin. The crystal's carriers and moments are those of holes in its anions' p bands. A functional without exact exchange spreads such holes too far, and so can a hybrid on the same symmetric structure. A real crystal would probably trap them, on single anions or in bonds between two, and not be a magnetic metal."]}}